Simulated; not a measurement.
{"step": "SiHF3* → SiHF2* + F*", "face": "Mo(110)", "about": "Part of a network of reactions for the thermal atomic layer deposition of Mo on itself. The slab was cut from the crystal at rev-vdW-DF2's lattice (a = 3.149 Å), and is 6.7 Å thick, with its lowest 50% of atoms held. In rev-vdW-DF2's tests of this slab with Cl, CO and an adatom, a finer k-mesh than the energies' moved an energy of adsorption by up to 0.03 eV (1.5%), a wider cell (where the site was the same) by 0.02 eV (0.8%), and more held layers by 0.02 eV (0.9%), where the percentages are of those energies' mean size. ", "method": "Plane-wave PAW DFT in our DFT code. rev-vdW-DF2 made the structures and vibrations, from starts that learned potentials proposed, and r²SCAN+rVV10, optB88-vdW and RPBE are single points on those structures. optB88-vdW is close kin to rev-vdW-DF2, so their agreement shows little, and RPBE has no dispersion, so it binds large fragments too weakly. A star marks what is adsorbed. Each fragment is alone in its cell on a clean face, where a film that grows is crowded and rough. Energies are electronic, with no zero-point energy unless they say so. The slab is Mo64, with its lowest 32 atoms held, in a cell of 1.12 nm² by 27.5 Å, with a dipole correction. Its k-mesh is 2×2 shifted for structures and 3×3 for energies, which are extrapolated from a Gaussian smearing of 0.2 eV. Each energy had a search for lower electronic states. rev-vdW-DF2's also tested for a magnet, and the other methods have spin only where it found one. Wavenumbers are with the slab held still, so by the reduced mass the stretch of a bond to one of its atoms is too low, by up to about half where that atom is much the lighter. Reactants and products are each at their lowest found, and apart, from runs that aren't among those timed here. For a metal complex that any cycle doses, a whole silane, H2, O2, O3 and N2O, that is only among the forms in which it lands from the gas. Free molecules and solids were relaxed in rev-vdW-DF2 too, in cells and meshes of their own, and each method has one cutoff for them and the slab. Atoms count as bonded within 1.22 times the sum of their covalent radii plus 0.1 Å, and hollows of different stacking aren't told apart.", "search": "The learned potential PET-MAD began 36 scans and 80 guesses with the bonds half made, and refined the lowest. Another learned potential climbed from 32 copies of the lowest tops. DFT tried 4 of the lowest paths, and a lower one may exist. Moves between sites and conformers are taken to be faster than the step. One calculator jumped between all these structures, which is the likely cause of any warning on its trajectory's energy.", "known_errors": ["Against 15 barriers of small molecules on Ru, Rh, Ir and NiAl, derived from measurements (three are those of functionals that match molecular beams, one of them RPBE), the mean absolute error was 0.41 eV (46% of the mean size) in rev-vdW-DF2, 0.50 (55%) in r²SCAN+rVV10, 0.35 (39%) in optB88-vdW and 0.16 (18%) in RPBE. On average rev-vdW-DF2 put the 7 from the gas 0.56 eV (77%) too low, the 5 splittings on the surface 0.29 eV (31%) too low and the 3 recombinations 0.28 eV (22%) too high. In rev-vdW-DF2, 29 differences between them of over 0.2 eV (0.87 on average) were 58% off, and 86% had the right sign. So rev-vdW-DF2 missed our pass mark (0.2 eV and 25%, with differences under 50% off and 85% right in sign). RPBE met it. Trends between faces are barely tested. No measured case had a halogen, a precursor or a large ligand, or was on Mo or a silicide.", "A random 162 steps were searched again on PET-MAD alone, about three times as hard and from another seed. In rev-vdW-DF2 its top was over 0.1 eV lower (about 14% of a typical barrier) in 24, and that much higher in 11. Only 10 of the lower ones were converged saddles that lead to the products, and those were at most 0.5 eV lower.", "As a test of the program alone, VASP made r²SCAN+rVV10 single points on the same structures for 1099 steps of smaller fragments without spin. Its barriers differed from our DFT code's by a mean 0.004 eV (0.6% of their mean size), and by at most 0.03."], "outcome": "On the lowest proposed path DFT couldn't converge this step's saddle, so the barrier is only an estimate, which may be too high or too low. The top is no stationary point: DFT relaxed it with its reacting coordinates held where PET-MAD's path was highest, and with springs on any other bond within the adsorbate that was about to part. Its distances from the slab were held too, as a first relaxation slid away from that point or was otherwise unsound. ", "reaction_energy_eV": {"rev-vdW-DF2": -1.25, "r²SCAN+rVV10": -1.42, "optB88-vdW": -1.16, "RPBE": -0.9, "range": "0.52 eV, 44% of their mean size (0.26 eV without RPBE)", "signs": "agree"}, "in_rev-vdW-DF2": {"apart": {"SiHF3*": "no bond to the slab", "F*": "F to 3 Mo", "SiHF2*": "Si to 3 Mo; H to 1 Mo; F to 1 Mo"}, "at_the_top": {"bonds_to_the_slab_Å": "none, and the nearest contact is 3.52 Å", "own_bonds_Å": {"F1–Si2": 1.58, "Si2–H3": 1.47, "Si2–F4": 1.58, "Si2–F5": 1.59}, "bader_charge_e": -0.07, "bader_charges_e": {"F1": -0.84, "Si2": 3.15, "H3": -0.65, "F4": -0.84, "F5": -0.88}, "work_function_eV": {"clean": 4.84, "with_it": 4.97}, "largest_move_of_a_slab_atom_Å": 0.01, "wavenumbers_cm-1": "23i 16i 9i 17 19 40 284 289 396 784 799 805 936 951 2274", "structure_Å": "F1 0.00 0.00 5.37; Si2 0.77 -0.45 4.06; H3 1.25 0.72 3.31; F4 1.98 -1.39 4.48; F5 -0.23 -1.31 3.18"}}, "notes": ["SiHF3* is taken as it lands from the gas, with no full bond from its Si to the slab. A form with one may be much lower, and may be the one in which it lands on another face.", "In RPBE the reactant lies above the free molecule at this structure, so that method's rates here mean little.", "In RPBE the top lies below the reactants or the products, so the barrier is only the rise to the higher of those."], "doubts": ["Some of these results are doubtful; see the notes after them."], "notes_on_the_results": {"doubts": ["On PET-MAD the molecule broke as it landed in 23 of 56 tries, so it probably also has a faster way to split than this one."]}, "run_times": ["a search for a fragment's poses with the learned potential PET-MAD (69 atoms): 163 s on 16 vCPUs (AMD EPYC).", "a search for a step's saddles with the learned potential PET-MAD (69 atoms): 1,978 s on 16 vCPUs (AMD EPYC).", "rev-vdW-DF2 search for a saddle and its ends in our DFT code, with the learned potential PET-MAD choosing the steps (69 atoms): 2,520 s on 16 vCPUs (AMD EPYC).", "rev-vdW-DF2 relaxation of a slab in our DFT code (64 atoms): 29 s on 16 vCPUs (AMD EPYC).", "rev-vdW-DF2 single point on a slab in our DFT code, with a search for lower electronic states, 3 runs (64 to 69 atoms): 26 to 451 s each on 16 vCPUs (AMD EPYC).", "r²SCAN+rVV10 single point on a slab in our DFT code, with a search for lower electronic states, 2 runs (64 to 69 atoms): 130 to 249 s each on 16 vCPUs (AMD EPYC).", "optB88-vdW single point on a slab in our DFT code, with a search for lower electronic states, 2 runs (64 to 69 atoms): 62 to 74 s each on 16 vCPUs (AMD EPYC).", "RPBE single point on a slab in our DFT code, with a search for lower electronic states, 2 runs (64 to 69 atoms): 35 to 65 s each on 16 vCPUs (AMD EPYC).", "searches for saddles and their ends with a learned potential, and not DFT (69 atoms): 15 s on one shared H100.", "rev-vdW-DF2 relaxation of a held top in our DFT code, with the learned potential PET-MAD choosing the steps (69 atoms): 92 s on 16 vCPUs (AMD EPYC).", "rev-vdW-DF2 force constants of an adsorbate by finite differences in our DFT code (69 atoms): 514 s on 16 vCPUs (AMD EPYC)."]}